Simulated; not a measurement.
{"formula": "Y2NiIn2Sn4", "space_group": "Cmmm", "property": "Bader charges", "method": {"name": "r²SCAN, with Bader's analysis of the density", "program": "our DFT code", "known_error": "In our tests on over 100 crystals, our DFT code's and VASP's mean charges of an element differed by 0.01 e in the median, and by about 0.3 e at most, in perchlorates, where our DFT code's match a calculation with all the electrons."}, "notes": ["Sites are numbered by element in the order of the structure's list, and are given only where an element's atoms differ by 0.05 e or more.", "A Bader charge is not an oxidation state: in a salt it's usually smaller, and in an alloy it also counts how the atoms share the space.", "Our own script averages the atoms' charges, and gives any maximum of the density on a bond between two like atoms of a non-metal or metalloid to those atoms.", "Electrons between the atoms, as in an electride, count as an atom's unless the density has a maximum there.", "The values leave out spin–orbit coupling."], "values": {"mean_charges_e": {"Y": 1.54, "Ni": -0.54, "In": 0.01, "Sn": -0.64}, "charges_of_unlike_sites_e": {"Sn1": -0.22, "Sn2": -1.07}, "mean_basin_volumes_Å3": {"Y": 17.3, "Ni": 15.4, "In": 24.0, "Sn": 29.8}}, "structure": {"cell": {"a": 4.325, "b": 22.888, "c": 4.387}, "sites": [["Y", "4i", 0, 0.1783, 0], ["Ni", "2c", 0.5, 0, 0.5], ["In", "4j", 0, 0.0685, 0.5], ["Sn", "4i", 0, 0.4334, 0], ["Sn", "4j", 0, 0.2947, 0.5]], "relaxed_in": "r²SCAN", "starting_structure": "a calculated one, made by putting other elements into a structure from the Materials Project or the Crystallography Open Database and relaxing it with the learned potential PET-OMat"}, "ground_state": {"method": "r²SCAN", "program": "our DFT code", "energy_above_hull_meV_per_atom": 18, "magnetic_order": "none"}, "run_times": {"this_property": ["Our DFT code, r²SCAN single point with Bader charges (9 atoms, 480 k-points): 45 s on 4 vCPUs (AMD EPYC)."]}}